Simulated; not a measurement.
{"formula": "Na3SbO3", "space_group": "I-43m", "property": "band gap", "method": {"name": "HSE06, without phonons or spin–orbit coupling, but for the values that name the coupling", "program": "dft"}, "notes": ["HSE06's band edges were sought on its k-mesh, at points where the ground state's bands lie at or near their edges, and where its own levels pointed to a narrower gap. So a place that symmetry doesn't fix is usually taken from those bands, and is only rough.", "The change that spin–orbit coupling makes to the gap is from HSE06 made self-consistent with it.", "Coordinates of k are in the reciprocal axes of the conventional cell."], "structure": {"cell": {"a": 9.465}, "sites": [["Na", "24g", 0.1216, 0.1216, 0.3972], ["Sb", "8c", 0.3547, 0.3547, 0.3547], ["O", "24g", 0.1304, 0.1304, 0.6486]], "relaxed_in": "r²SCAN", "starting_structure": "a calculated one from the Materials Project"}, "values": {"band_gap_eV": 4.09, "gap_type": "indirect", "valence_top_at": "Γ", "conduction_bottom_at": "near k = (0.72, 0.28, 0.28)", "least_direct_gap_eV": 4.12, "least_direct_gap_at": "N", "band_gap_with_spin_orbit_eV": 4.03, "least_direct_gap_with_spin_orbit_eV": 4.07}, "ground_state": {"method": "r²SCAN", "program": "dft", "energy_above_hull_meV_per_atom": 0, "band_gap_eV": 3.41, "band_gap_with_spin_orbit_eV": 3.36, "magnetic_order": "none"}, "notes_on_the_results": {"on_the_method": {"known_error": "In our tests on crystals other than halides to which it gave 4 to 6 eV, HSE06 missed 14 measured band gaps by 0.4 eV on average, nearly always too narrow, and 28 edges of absorption by as much, either way."}}, "run_times": {"this_property": ["HSE06 single point with band energies, 2 runs (28 atoms): 24 s (2×2×2 k-mesh, bands at 1 k-point) and 62 s (3×3×3 k-mesh, bands at 4 k-points) on 16 vCPUs (AMD EPYC).", "HSE06+SOC single point with band energies (28 atoms, 2×2×2 k-mesh, bands at 1 k-point): 2.1 min on 32 vCPUs (AMD EPYC).", "Together these used 89 vCPU-minutes."]}}